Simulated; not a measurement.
{"step": "CH3OH* → CH2OH* + H*", "face": "δ-Ni₂Si(100)", "about": "Part of a network of reactions for the thermal atomic layer deposition of Ni2Si on itself. The slab was cut from the crystal at rev-vdW-DF2's lattice (a = 5.016, b = 3.715, c = 7.040 Å), and is 6.9 Å thick, with its lowest 44% of atoms held and Ni outermost. In rev-vdW-DF2 it had the lowest surface energy, by only 1 to 3%, of 57 endings of 9 low-index faces that aren't polar, each in its smallest cell, at chemical potentials midway between those of the film's equilibria with its two neighbouring solids. In rev-vdW-DF2's tests of this slab with Cl, CO and an adatom, a finer k-mesh than the energies' moved an energy of adsorption by up to 0.007 eV (0.5%), a wider cell (where the site was the same) by 0.009 eV (0.7%), and more held layers by 0.07 eV (5.0%), where the percentages are of those energies' mean size. The film is taken to be this form of the crystal, though it may grow in another, or be amorphous.", "method": "Plane-wave PAW DFT in our DFT code. rev-vdW-DF2 made the structures and vibrations, from starts that learned potentials proposed, and r²SCAN+rVV10, optB88-vdW and RPBE are single points on those structures. optB88-vdW is close kin to rev-vdW-DF2, so their agreement shows little, and RPBE has no dispersion, so it binds large fragments too weakly. A star marks what is adsorbed. Each fragment is alone in its cell on a clean face, where a film that grows is crowded and rough. Energies are electronic, with no zero-point energy unless they say so. The slab is Ni48Si24, with its lowest 32 atoms held, in a cell of 1.05 nm² by 25 Å, with a dipole correction. Its k-mesh is 2×2 shifted for structures and 3×3 for energies, which are extrapolated from a Gaussian smearing of 0.2 eV. Each energy had a search for lower electronic states. rev-vdW-DF2's also tested for a magnet, and the other methods have spin only where it found one. Wavenumbers are with the slab held still, so by the reduced mass the stretch of a bond to one of its atoms is too low, by up to about half where that atom is much the lighter. Reactants and products are each at their lowest found, and apart, from runs that aren't among those timed here. Free molecules and solids were relaxed in rev-vdW-DF2 too, in cells and meshes of their own, and each method has one cutoff for them and the slab. Atoms count as bonded within 1.22 times the sum of their covalent radii plus 0.1 Å, and hollows of different stacking aren't told apart.", "search": "The learned potential PET-MAD began 18 scans and 40 guesses with the bonds half made, and refined the lowest, which it also tried at 24 other places. Another learned potential climbed from 32 copies of the lowest tops. DFT tried 3 of the lowest paths, and a lower one may exist. Moves between sites and conformers are taken to be faster than the step. One calculator jumped between all these structures, which is the likely cause of any warning on its trajectory's energy.", "known_errors": ["Against 15 barriers of small molecules on Ru, Rh, Ir and NiAl, derived from measurements (three are those of functionals that match molecular beams, one of them RPBE), the mean absolute error was 0.41 eV (46% of the mean size) in rev-vdW-DF2, 0.50 (55%) in r²SCAN+rVV10, 0.35 (39%) in optB88-vdW and 0.16 (18%) in RPBE. On average rev-vdW-DF2 put the 7 from the gas 0.56 eV (77%) too low, the 5 splittings on the surface 0.29 eV (31%) too low and the 3 recombinations 0.28 eV (22%) too high. In rev-vdW-DF2, 29 differences between them of over 0.2 eV (0.87 on average) were 58% off, and 86% had the right sign. So rev-vdW-DF2 missed our pass mark (0.2 eV and 25%, with differences under 50% off and 85% right in sign). RPBE met it. Trends between faces are barely tested. No measured case had a halogen, a precursor or a large ligand, or was on Mo or a silicide.", "A random 162 steps were searched again on PET-MAD alone, about three times as hard and from another seed. In rev-vdW-DF2 its top was over 0.1 eV lower (about 14% of a typical barrier) in 24, and that much higher in 11. Only 10 of the lower ones were converged saddles that lead to the products, and those were at most 0.5 eV lower.", "As a test of the program alone, VASP made r²SCAN+rVV10 single points on the same structures for 1099 steps of smaller fragments without spin. Its barriers differed from our DFT code's by a mean 0.004 eV (0.6% of their mean size), and by at most 0.03."], "outcome": "The top is a saddle that was converged on DFT's forces, with a negative curvature along its mode. DFT relaxations from its two sides gave the structures before and after it. Those could stop at 0.05 eV/Å, so either may be a shelf and no true minimum.", "top_above_the_reactants_eV": {"rev-vdW-DF2": 0.92, "r²SCAN+rVV10": 0.93, "optB88-vdW": 1.04, "RPBE": 1.11, "range": "0.19 eV, 19% of their mean size (0.12 eV without RPBE)"}, "top_above_the_free_molecule_eV": {"rev-vdW-DF2": 0.09, "r²SCAN+rVV10": -0.07, "optB88-vdW": 0.18, "RPBE": 0.77, "range": "0.84 eV, 303% of their mean size (0.25 eV without RPBE)", "signs": "differ"}, "reaction_energy_eV": {"rev-vdW-DF2": 0.45, "r²SCAN+rVV10": 0.41, "optB88-vdW": 0.54, "RPBE": 0.65, "range": "0.24 eV, 47% of their mean size (0.13 eV without RPBE)", "signs": "agree"}, "rates": {"about": "By transition-state theory, at kT/h over the highest in free energy of the top and the two sides, with no tunnelling, diffusion or count of equivalent paths. Where two fragments meet, a constant is per site, and is to be multiplied by both coverages. The adsorbate's atoms vibrate harmonically on a rigid slab, with imaginary modes and those under 50 cm⁻¹ raised to that, which understates the entropy of what is loosely bound.", "°C": [200, 300, 400], "forward": {"rev-vdW-DF2_zero_point_change_to_the_top_eV": -0.16, "rev-vdW-DF2_prefactor_over_the_top_at_300_°C_per_s": "5.8e+11", "log10_rate_constant_per_s": {"rev-vdW-DF2": [3.6, 5.0, 6.1], "r²SCAN+rVV10": [3.5, 5.0, 6.0], "optB88-vdW": [2.3, 4.0, 5.2], "RPBE": [1.6, 3.4, 4.7], "range": [2.0, 1.6, 1.4], "range_without_RPBE": [1.3, 1.0, 0.9]}}, "backward": {"rev-vdW-DF2_zero_point_change_to_the_top_eV": -0.01, "rev-vdW-DF2_prefactor_over_the_top_at_300_°C_per_s": "1.0e+13", "log10_rate_constant_per_s": {"rev-vdW-DF2": [8.0, 8.9, 9.6], "r²SCAN+rVV10": [7.6, 8.5, 9.2], "optB88-vdW": [7.7, 8.7, 9.4], "RPBE": [8.2, 9.1, 9.7], "range": [0.6, 0.6, 0.5], "range_without_RPBE": [0.4, 0.4, 0.4]}}, "from_the_gas": {"about": "Of an ideal gas that is trapped at every collision, and then either leaves or takes this step, on 15 sites a nm².", "collisions_per_site_and_s_at_10_Pa": [14000.0, 13000.0, 12000.0], "log10_chance_per_collision": {"rev-vdW-DF2": [-4.3, -4.2, -4.1], "r²SCAN+rVV10": [-2.6, -2.8, -2.9], "optB88-vdW": [-5.3, -5.0, -4.8], "RPBE": [-11.6, -10.2, -9.2], "range": [9.0, 7.4, 6.3], "range_without_RPBE": [2.7, 2.2, 1.9]}}}, "in_rev-vdW-DF2": {"apart": {"CH3OH*": "O to 1 Ni", "CH2OH*": "C to 1 Ni; O to 1 Ni", "H*": "H to 2 Ni"}, "along_the_path": {"before": {"eV_against_the_top_on_the_structures_mesh": -0.92, "parting_C1–H4_Å": 1.1, "bonded": "O to 1 Ni"}, "top": {"eV_against_the_top_on_the_structures_mesh": 0.0, "parting_C1–H4_Å": 1.61, "bonded": "C to 1 Ni; H to 1 Ni; O to 1 Ni"}, "after": {"eV_against_the_top_on_the_structures_mesh": -0.49, "parting_C1–H4_Å": 2.57, "bonded": "C to 1 Ni; H to 2 Ni; O to 1 Ni"}}, "at_the_top": {"bonds_to_the_slab_Å": {"C1–Ni(s)": [2.1], "H4–Ni(s)": [1.52], "O5–Ni(s)": [2.13]}, "own_bonds_Å": {"C1–H2": 1.1, "C1–H3": 1.09, "C1–O5": 1.44, "O5–H6": 0.98}, "bader_charge_e": -0.14, "bader_charges_e": {"C1": 0.29, "H2": 0.04, "H3": 0.07, "H4": -0.05, "O5": -1.05, "H6": 0.56}, "work_function_eV": {"clean": 4.95, "with_it": 4.4}, "d_band_centre_of_the_bonded_atoms_when_clean_eV": -1.33, "largest_move_of_a_slab_atom_Å": 0.43, "wavenumbers_cm-1": "942i 94 143 173 259 402 465 577 730 897 1072 1168 1318 1411 1806 2983 3058 3580", "structure_Å": "C1 0.00 0.00 1.94; H2 0.65 0.07 2.82; H3 -0.68 -0.85 2.05; H4 1.28 0.33 1.02; O5 -0.83 1.18 1.85; H6 -0.26 1.97 1.96; Ni(s) 0.69 -0.70 0.08; Ni(s) -1.84 1.64 0.04"}}, "notes": ["No barrier was sought between the gas and its adsorbed state."], "run_times": ["a search for a fragment's poses with the learned potential PET-MAD (78 atoms): 344 s on 16 vCPUs (AMD EPYC).", "a search for a step's saddles with the learned potential PET-MAD (78 atoms): 1,210 s on 16 vCPUs (AMD EPYC).", "rev-vdW-DF2 search for a saddle and its ends in our DFT code, with the learned potential PET-MAD choosing the steps (78 atoms): 668 s on 16 vCPUs (AMD EPYC).", "rev-vdW-DF2 relaxation of a slab in our DFT code (72 atoms): 23 s on 16 vCPUs (AMD EPYC).", "rev-vdW-DF2 single point on a slab in our DFT code, with a search for lower electronic states, 3 runs (72 to 78 atoms): 17 to 244 s each on 16 vCPUs (AMD EPYC).", "r²SCAN+rVV10 single point on a slab in our DFT code, with a search for lower electronic states, 2 runs (72 to 78 atoms): 100 to 186 s each on 16 vCPUs (AMD EPYC).", "optB88-vdW single point on a slab in our DFT code, with a search for lower electronic states, 2 runs (72 to 78 atoms): 37 to 92 s each on 16 vCPUs (AMD EPYC).", "RPBE single point on a slab in our DFT code, with a search for lower electronic states, 2 runs (72 to 78 atoms): 30 to 32 s each on 16 vCPUs (AMD EPYC).", "searches for saddles and their ends with a learned potential, and not DFT (78 atoms): 23 s on one shared H100.", "rev-vdW-DF2 force constants of an adsorbate by finite differences in our DFT code (78 atoms): 412 s on 16 vCPUs (AMD EPYC)."]}